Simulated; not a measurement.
{"formula": "Ba3SrCl8", "space_group": "I4/mmm", "property": "spin–orbit splittings at the band edges", "method": {"name": "r²SCAN with spin–orbit coupling", "program": "dft", "known_error": "In our tests on 11 semiconductors with no atom heavier than tellurium, r²SCAN's split-off energies were typically 5% under the measured ones (in Carrier and Wei, arXiv:cond-mat/0403409), while its gaps are usually too narrow, and its spin splittings have had only one test against measurement (Sakano et al., arXiv:1205.3005)."}, "notes": ["The bands, and so the gap, were made self-consistent with spin–orbit coupling, with no atom moved.", "The crystal has an inversion, which with time reversal keeps every level twofold, so no band's spins are split.", "Coordinates of k are in the reciprocal axes of the conventional cell.", "The remaining notes are on the crystal's structure and ground state.", "The gap of a halide in r²SCAN+rVV10 is typically 25 to 35% too narrow, by our tests."], "values": {"r²SCAN_gap_without_the_coupling_eV": 5.77, "r²SCAN_gap_with_the_coupling_eV": 5.78, "valence_top_at": "zone-boundary point k = (0, 0, 1)", "conduction_bottom_at": "zone-boundary point k = (0, 0, 1)", "valence_spin_splitting_meV": 0, "valence_spin_splitting_coefficient_α_eV_Å": 0, "conduction_spin_splitting_meV": 0, "conduction_spin_splitting_coefficient_α_eV_Å": 0}, "structure": {"cell": {"a": 7.208, "c": 14.407}, "sites": [["Ba", "2a", 0, 0, 0], ["Ba", "4d", 0, 0.5, 0.25], ["Sr", "2b", 0, 0, 0.5], ["Cl", "16m", 0.2443, 0.2443, 0.3777]], "relaxed_in": "r²SCAN+rVV10", "starting_structure": "a calculated one from the Alexandria database"}, "ground_state": {"method": "r²SCAN+rVV10", "program": "dft", "energy_above_hull_meV_per_atom": 22, "magnetic_order": "none"}, "notes_on_the_results": {"notes": ["Without the coupling, neither edge is a threefold level that lies clear of the other bands, so no split-off energy is given."]}, "run_times": {"this_property": ["r²SCAN single point, 2 runs (12 atoms): 9 s (32 k-points) and 10 s (5×5×5 k-mesh) on 4 vCPUs (Intel Xeon).", "r²SCAN single point with band energies, 3 runs (12 atoms, 32 k-points): from 13 s (bands at 17 k-points) to 27 s (bands at 41 k-points) on 4 vCPUs (Intel Xeon), summing to 55 s.", "r²SCAN+SOC single point with band energies (12 atoms, 32 k-points, with a search for the band edges over many further k-points): 30 s on 16 vCPUs (Intel Xeon).", "Together these used 13 vCPU-minutes."]}}